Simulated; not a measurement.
{"formula": "Rb2YbBr4", "space_group": "I4/mmm", "property": "effective masses", "method": {"name": "r²SCAN+rVV10 without spin–orbit coupling or phonons, as the bare bands' conductivity masses, averaged over each edge's carriers at 300 K", "program": "The DFT code and BoltzTraP2 26.3.1"}, "notes": ["A carrier's mass is the harmonic mean over directions.", "The distance to the next band is the least at one k-point, among the states within 0.1 eV of the edge.", "A density-of-states mass gives the effective density of states at 300 K, and can lie under the conductivity mass where a band isn't parabolic.", "Spin–orbit coupling on its heavy atoms can change the masses markedly.", "Values are capped at 50 mₑ. A heavier mass is only rough, and the interpolation's noise can make it far too light.", "The remaining notes are on the crystal's structure and ground state.", "r²SCAN binds trivalent Yb too weakly, by about 0.6 eV for each Yb atom beyond its usual error, and divalent YbCl₂ by 0.4, in our tests against measurement.", "r²SCAN puts ytterbium's filled 4f states too high, so the real gap may be much wider than r²SCAN's.", "The ground state's two gaps alone don't show whether spin–orbit coupling has inverted the bands.", "With spin–orbit coupling a gap in r²SCAN+rVV10 is usually too narrow, unless the bands are inverted, so it needn't be nearer the real one than the gap without."], "caution": "Some of these results are doubtful; see the notes after them.", "structure": {"cell": {"a": 5.573, "c": 17.145}, "sites": [["Rb", "4e", 0, 0, 0.3609], ["Yb", "2a", 0, 0, 0], ["Br", "4c", 0, 0.5, 0], ["Br", "4e", 0, 0, 0.1664]], "relaxed_in": "r²SCAN+rVV10", "starting_structure": "a calculated one from the Alexandria database"}, "values": {"electron_mass_mₑ": 0.38, "electron_density_of_states_mass_mₑ": 0.37, "effective_density_of_conduction_states_at_300_K_per_cm3": 5.7e+18, "conduction_bottom_at": "Γ", "distance_to_the_next_conduction_band_eV": 0.49, "hole_mass_mₑ": "over 50", "hole_masses_by_direction_mₑ": {"in the ab plane": 43, "along c": "over 50"}, "hole_density_of_states_mass_mₑ": 34, "effective_density_of_valence_states_at_300_K_per_cm3": 5.1e+21, "valence_top_at": "Γ", "distance_to_the_next_valence_band_eV": 0.0}, "ground_state": {"method": "r²SCAN+rVV10", "program": "dft", "energy_above_hull_meV_per_atom": 39, "magnetic_order": "none"}, "notes_on_the_results": {"notes": ["Holes, whose edge lies at Γ: 43.2 mₑ in the ab plane and 1900 along c, with a harmonic mean of 64. Their density-of-states mass, with all bands and valleys, is 34.4 mₑ. At the edge's own wavevector, the next band lies 0.02 eV lower. Among the states within 0.1 eV of the edge, that vertical distance falls to zero.", "The gap of these bands, 0.52 eV, is well under HSE06's, 2.66, so their edges may be other states than the real ones, or have other shapes.", "r²SCAN+rVV10 puts ytterbium's filled 4f states too high, so the holes here may be theirs where a real crystal's aren't."], "on_the_method": {"known_error": "We have no test on bands as narrow as its holes', whose masses depend strongly on the functional, and whose real carriers often hop as small polarons."}}, "run_times": {"this_property": ["r²SCAN+rVV10 single point with band energies, 4 runs (7 atoms, 100 k-points): from 13 s (bands at 30 k-points) to 15 s (bands at 49 k-points) on 4 vCPUs (Intel Xeon), summing to 56 s.", "r²SCAN+rVV10 single point with band energies, 2 runs (7 atoms, 100 k-points, bands at 320 k-points): 16 to 17 s each on 16 vCPUs (Intel Xeon).", "BoltzTraP2, band interpolation and Boltzmann transport (7 atoms, 8 bands, 121 irreducible k-points): 10 s on 4 vCPUs (AMD EPYC).", "Together these used 13 vCPU-minutes."]}}